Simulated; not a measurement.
{"formula": "KPO2NH", "space_group": "R-3", "property": "refractive index and optical absorption", "method": {"name": "r²SCAN by independent particles, moved to HSE06's gap, without excitons, local fields, phonons or spin–orbit coupling", "program": "dft", "known_error": "In our tests on 54 crystals with direct gaps over 1.2 eV, it missed the refractive index measured below the gap by 3% on average, while Abbe numbers were about a quarter too high, and absorption near the edge was often only half the measured."}, "notes": ["The onsets share the error of HSE06's gap. In our tests on 19 crystals other than halides to which it gave over 6 eV, HSE06 missed the measured gap, mostly an edge of absorption, by 0.65 eV on average, and was usually too narrow.", "The remaining notes are on the crystal's structure and ground state.", "The gap in r²SCAN is typically 20 to 30% too narrow, by our tests."], "structure": {"cell": {"a": 12.641, "c": 10.174}, "sites": [["K", "18f", 0.0376, 0.2636, 0.0902], ["P", "18f", 0.0229, 0.1472, 0.6976], ["O", "18f", 0.029, 0.1749, 0.8411], ["O", "18f", 0.0392, 0.2437, 0.6], ["N", "18f", 0.0211, 0.1332, 0.3379], ["H", "18f", 0.0284, 0.1696, 0.43]], "relaxed_in": "r²SCAN", "starting_structure": "a calculated one from the Materials Project"}, "values": {"refractive_index_at_long_wavelengths": 1.59, "electronic_permittivity": 2.54, "refractive_index_at_589_nm": 1.61, "refractive_index_at_589_nm_by_polarisation": {"across c": 1.6, "along c": 1.62}, "birefringence_at_long_wavelengths": 0.029, "birefringence_at_589_nm": 0.03, "abbe_number": 73, "onset_of_direct_absorption_at_1_per_μm_eV": 8.07, "onset_above_band_gap_eV": 0.94, "onset_of_direct_absorption_at_10_per_μm_eV": 8.7, "direct_absorption_at_589_nm_per_μm": 0, "efficiency_of_an_ideal_solar_cell_0.5_μm_thick_by_direct_absorption_percent": 0.0}, "ground_state": {"method": "r²SCAN", "program": "dft", "energy_above_hull_meV_per_atom": 0, "magnetic_order": "none"}, "notes_on_the_results": {"notes": ["Every transition is moved up by 1.06 eV, which makes the least direct gap 7.17 eV, as in HSE06. The band gap in HSE06 is 7.14 eV, and without phonons nothing is absorbed between the two.", "The transition across r²SCAN's least direct gap, at Γ, is weak: its Kane energy 2|p|²/m is 0.01 eV, as a mean over polarisations (0.02 across c and 0.00 along c). That is summed over the 2 transitions within about 0.03 eV of the lowest. The first transition at that point whose mean Kane energy is 1 eV or more lies 1.03 eV higher.", "Direct absorption that is under 1 per μm, but can still matter in a thick piece, begins at the least direct gap of 7.17 eV.", "Some polarisation reaches 1 per μm at 8.01 eV, and at 8.12 eV all of them do, a spread of 0.12 eV. By axis, it is first reached at 8.12 eV across c and 8.01 eV along c.", "Up to 14 eV, the mean ε₂, smoothed, has peaks of 2.3 at 9.2 eV and 3.3 at 10.4 eV."]}, "run_times": {"this_property": ["HSE06 single point with band energies (36 atoms, 3×3×3 k-mesh, bands at 4 k-points): 40 s on 16 vCPUs (AMD EPYC).", "r²SCAN single point with independent-particle optics, 2 runs (36 atoms, 54 k-points): 18 s (1 k-point for the optics, 72 empty bands) and 5.8 min (110 empty bands) on 16 vCPUs (AMD EPYC).", "Together these used 1.8 vCPU-hours."]}}